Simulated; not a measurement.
{"formula": "NiSnSb", "space_group": "Pmn2_1", "property": "Mössbauer parameters", "of": {"nucleus": "121Sb"}, "method": {"name": "r²SCAN", "program": "dft", "known_error": "In our tests its isomer shifts missed 16 measured ones by 0.5 mm/s on average, and its quadrupole couplings missed 83 measured ones of various elements, three of them Sb's, by 10% in the median."}, "notes": ["The parameters are for atoms at rest. Velocities are for the γ ray of 37.13 keV. The coupling is eQVzz, for the ground level's tabulated quadrupole moment Q of −543 mb (Stone, IAEA, INDC(NDS)-0833, 2021).", "The isomer shift is against InSb, from the density at the nucleus by a straight line that is fitted to the measured shifts of 16 sites. In our tests that line put InSb itself at +0.47 mm/s, and not at zero. How well it ranks similar crystals hasn't been tested.", "Spin–orbit coupling is left out, which can move the gradients at and beside Sn and Sb. In our tests it moved some heavy elements' by next to nothing, and Bi's in Bi₂Se₃ by over half.", "The remaining notes are on the crystal's structure and ground state.", "r²SCAN puts grey tin, the reference for Sn, about 0.1 eV per atom too far below white tin, the metal (against the real difference in Mehl et al., arXiv:2010.07168). So a metal's formation energy can be about 0.1 eV too high for each Sn atom, as our fit to measured intermetallics also finds, with a wide scatter. That changes its energy above the hull only where elemental Sn is a competing phase."], "values": {"sites": {"Sb": {"isomer_shift_mm_per_s": -0.67, "quadrupole_coupling_mm_per_s": 5.62, "Vzz_1e21_V_per_m2": -12.8, "asymmetry": 0.36, "Vzz_axis": "towards a neighbouring Ni"}}}, "structure": {"cell": {"a": 3.569, "b": 5.374, "c": 6.513}, "sites": [["Ni", "2a", 0, 0.2386, 0], ["Sn", "2a", 0, 0.4594, 0.3519], ["Sb", "2a", 0, 0.046, 0.6436]], "relaxed_in": "r²SCAN", "starting_structure": "a calculated one from the Alexandria database"}, "ground_state": {"method": "r²SCAN", "program": "dft", "energy_above_hull_meV_per_atom": 36, "magnetic_order": "none"}, "notes_on_the_results": {"notes": ["By Löwdin's projections, Sb's valence shell holds 1.72 s and 3.36 p electrons, of which the p orbital along the axis of Vzz holds 1.20 electrons, and the two across it 1.08 each on average. These counts move charge from anions to cations, so they compare only between sites with like neighbours, and to about 0.03 electron. In our tests an imbalance of under 0.2 electron followed the gradient poorly. In a few test crystals an s electron was worth about −19 mm/s of shift, and a p electron +1."]}, "run_times": {"this_property": ["r²SCAN single point with electric field gradients (6 atoms, 3,168 k-points): 30 s on 16 vCPUs (AMD EPYC).", "r²SCAN single point with electric field gradients (6 atoms, 1,456 k-points): 55 s on 4 vCPUs (AMD EPYC).", "r²SCAN single point (6 atoms, 700 k-points): 44 s on 4 vCPUs (AMD EPYC).", "Together these used 15 vCPU-minutes."]}}